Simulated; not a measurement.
{"material": "amorphous Ta₅₁Si₄₉ oxide", "family": "optical oxide films and glasses", "design": {"base": "Ta", "second": "Si", "second_percent": 49, "third": null, "third_percent": 0, "fourth": null, "fourth_percent": 0}, "nominal_atomic_percent": {"O": 69.28, "Si": 15.05, "Ta": 15.67}, "method": "One cell of this glass, which learned potentials quenched from the melt and DFT then relaxed. One cell's values scatter about the glass's. Springs kept the hot anions from pairing. So fast a quench leaves more disorder than a real glass has, and the composition may really crystallise or unmix. VASP then calculated the cells in r²SCAN+rVV10 at one k-point, without spin. A cell counts as relaxed if no force is over 0.15 eV/Å. A learned potential proposes how the ions follow a strain or a field, and directions in which it slides are pinned. That can leave one cell's modulus a fifth too high. The moduli are Voigt's averages, an upper bound. Neighbours are counted within 1.32 times the cation's usual distance to its three nearest anions, and their means are over the cations. The mean bond length averages each kind of bond's median. The formation energy is from the elements' crystals and molecules, whose runs had their own cutoff and k-meshes, with no correction. The electrons' responses are plain r²SCAN's. The spectrum is of independent electrons on a finer mesh, with the empty bands raised by HSE06's shift. Tauc's line is fitted where α is 30,000 to 200,000 per cm, and no gap is given where it ends well below the cells' lowest transitions. The index is at 633 nm, from ε∞ in a finite field, with that spectrum's dispersion.", "check_against_measurements": {"summary": "Against measurements on dense films and bulk glasses of oxides and oxynitrides, this method's mean error, and its root-mean-square error in a change, were: density 1% low and 5% (45 cases); Young's modulus 18% low and 21% (29 cases); index 1% high and 3% (34 cases); dielectric constant κ 3% low and 37% (76 cases); Tauc gap 13% low and 23% (31 cases, and 1 with no value). Over amorphous materials of all sorts, they were 1% high and 2% for 50 bond lengths, and 1% high and 13% for 53 coordination numbers. No formation energy or thermal conductivity was compared.", "properties": {"density": {"bar": "met", "least_change_taken_as_resolved": "12%"}, "Young's modulus": {"bar": "missed, with an error in a change of 21% (23% among films), against a bar of 11% and 64% for predicting no change", "least_change_taken_as_resolved": "26%"}, "refractive index": {"bar": "missed, with an error in a change of 4.1% among films, against a bar of 3.5% and 19% for predicting no change", "least_change_taken_as_resolved": "7%"}, "dielectric constant κ": {"bar": "missed, with an error in a change of 37% (45% among films), against a bar of 15% and 90% for predicting no change", "least_change_taken_as_resolved": "57%"}, "Tauc gap": {"bar": "missed, with an error in a change of 23%, against a bar of 9% and 39% for predicting no change", "least_change_taken_as_resolved": "26%"}, "mean bond length": {"bar": "missed, with an error in a change of 2.7% among films, against a bar of 2% and 22% for predicting no change", "least_change_taken_as_resolved": "4%"}, "mean coordination number": {"bar": "missed, with an error in a change of 13% (15% among films), against a bar of 10% and 69% for predicting no change", "least_change_taken_as_resolved": "17%"}}}, "atoms_in_the_cell": {"O": 70, "Si": 15, "Ta": 16}, "density_g_per_cm3": 4.932, "youngs_modulus_gpa": 62.071, "mean_coordination": 4.677, "mean_bond_length_angstrom": 1.804, "formation_energy_ev_per_atom": -2.987, "static_dielectric_constant": 9.34, "refractive_index": 1.778, "tauc_gap_ev": 5.092, "bulk_modulus_gpa": 43.354, "shear_modulus_gpa": 24.605, "electronic_dielectric_constant": 3.067, "hse06_gap_between_levels_at_gamma_ev": 4.768, "failures": [], "structure_from_the_learned_potential": {"cubic_cell_side_angstrom": 11.468, "positions_angstrom": {"O": [[11.399, 7.611, 10.788], [8.244, 7.894, 10.501], [3.669, 7.029, 11.235], [2.11, 1.364, 4.59], [1.695, 6.998, 3.482], [4.379, 7.873, 2.937], [1.451, 8.201, 7.324], [2.291, 10.648, 6.929], [5.24, 4.897, 11.319], [9.848, 1.834, 3.722], [3.931, 9.757, 10.871], [3.945, 8.781, 7.791], [8.681, 3.886, 8.264], [0.65, 9.593, 3.484], [6.016, 7.218, 0.812], [4.634, 5.258, 2.797], [8.975, 1.588, 6.98], [2.529, 0.651, 0.551], [8.275, 2.38, 0.152], [10.236, 9.869, 10.163], [2.655, 8.844, 1.529], [1.426, 0.715, 9.17], [10.874, 5.145, 3.952], [0.734, 5.655, 1.317], [3.744, 3.632, 9.272], [3.87, 6.371, 5.082], [1.387, 9.783, 10.386], [8.787, 10.649, 7.887], [3.827, 1.305, 6.896], [10.057, 9.505, 5.916], [6.094, 0.965, 0.282], [1.734, 5.725, 6.584], [7.717, 0.937, 2.383], [9.784, 10.816, 2.752], [6.161, 3.18, 7.817], [2.279, 4.42, 4.389], [11.451, 0.508, 6.334], [10.954, 2.823, 0.505], [2.973, 8.909, 5.213], [5.81, 7.888, 9.574], [1.682, 5.568, 10.35], [6.31, 6.618, 4.407], [7.179, 5.262, 6.58], [0.027, 6.272, 8.518], [6.352, 3.127, 1.689], [10.874, 7.026, 6.164], [7.111, 10.366, 9.86], [1.282, 3.414, 2.239], [3.127, 10.873, 3.074], [11.296, 9.642, 1.037], [3.909, 4.188, 6.405], [4.312, 0.389, 9.749], [3.829, 2.358, 2.3], [6.761, 5.439, 9.157], [8.321, 7.474, 5.632], [1.706, 2.555, 7.464], [9.203, 8.075, 7.982], [3.035, 4.104, 0.432], [8.165, 5.344, 11.454], [7.853, 3.831, 4.49], [8.445, 11.467, 4.847], [1.362, 3.033, 10.172], [4.073, 6.25, 8.615], [10.783, 4.98, 10.785], [10.253, 3.626, 6.089], [0.635, 0.447, 2.316], [10.829, 2.52, 8.559], [5.76, 9.808, 0.942], [9.303, 4.134, 2.223], [5.955, 7.478, 6.939]], "Si": [[2.91, 5.199, 5.628], [9.624, 8.031, 6.388], [0.671, 6.799, 7.135], [4.973, 7.588, 8.233], [11.313, 10.506, 2.389], [8.915, 0.55, 3.395], [7.144, 1.815, 1.164], [0.182, 6.188, 10.107], [6.933, 6.699, 5.905], [4.838, 6.557, 3.797], [9.712, 2.936, 7.445], [7.205, 4.46, 7.972], [2.701, 9.092, 6.802], [0.024, 9.202, 10.984], [0.91, 2.253, 8.881]], "Ta": [[3.636, 5.371, 10.281], [4.649, 3.9, 1.535], [1.891, 0.928, 6.373], [9.605, 11.355, 6.356], [2.592, 11.266, 10.421], [2.431, 1.004, 2.651], [4.414, 8.38, 0.871], [1.023, 5.182, 3.133], [4.315, 2.927, 7.67], [5.624, 10.863, 10.843], [9.359, 3.908, 0.452], [6.917, 6.567, 10.756], [2.348, 8.768, 3.401], [8.687, 9.337, 9.303], [9.55, 3.651, 4.247], [0.994, 3.963, 0.356]]}}, "structure_relaxed_by_dft": {"cubic_cell_side_angstrom": 11.431, "positions_angstrom": {"O": [[11.352, 7.56, 10.772], [8.234, 7.856, 10.478], [3.659, 7.005, 11.186], [2.094, 1.381, 4.564], [1.68, 6.976, 3.471], [4.356, 7.87, 2.937], [1.452, 8.149, 7.319], [2.251, 10.604, 6.921], [5.238, 4.89, 11.273], [9.792, 1.788, 3.794], [3.904, 9.737, 10.831], [3.939, 8.775, 7.774], [8.683, 3.914, 8.269], [0.622, 9.567, 3.501], [6.002, 7.178, 0.863], [4.602, 5.262, 2.797], [8.931, 1.632, 6.942], [2.478, 0.656, 0.534], [8.242, 2.304, 0.12], [10.196, 9.843, 10.167], [2.629, 8.805, 1.51], [1.393, 0.695, 9.096], [10.819, 5.159, 3.922], [0.734, 5.602, 1.301], [3.78, 3.607, 9.244], [3.848, 6.354, 5.086], [1.376, 9.723, 10.334], [8.842, 10.653, 7.896], [3.84, 1.265, 6.841], [10.068, 9.512, 5.889], [6.027, 0.963, 0.298], [1.717, 5.671, 6.577], [7.664, 0.935, 2.396], [9.714, 10.766, 2.755], [6.182, 3.183, 7.776], [2.274, 4.387, 4.371], [11.413, 0.558, 6.324], [10.918, 2.753, 0.457], [2.972, 8.878, 5.201], [5.769, 7.878, 9.588], [1.673, 5.528, 10.291], [6.288, 6.621, 4.398], [7.214, 5.281, 6.554], [11.419, 6.234, 8.485], [6.355, 3.138, 1.684], [10.84, 7.009, 6.121], [7.083, 10.348, 9.776], [1.285, 3.351, 2.23], [3.066, 10.833, 3.05], [11.27, 9.6, 1.054], [3.912, 4.161, 6.397], [4.279, 0.401, 9.676], [3.824, 2.344, 2.273], [6.738, 5.454, 9.122], [8.298, 7.517, 5.584], [1.754, 2.572, 7.443], [9.185, 8.063, 7.943], [3.036, 4.108, 0.429], [8.125, 5.287, 11.425], [7.829, 3.841, 4.479], [8.349, 11.388, 4.862], [1.413, 2.997, 10.143], [4.055, 6.237, 8.569], [10.74, 4.928, 10.744], [10.251, 3.655, 6.072], [0.592, 0.467, 2.322], [10.817, 2.542, 8.529], [5.754, 9.77, 0.908], [9.289, 4.027, 2.201], [5.962, 7.477, 6.943]], "Si": [[2.902, 5.162, 5.622], [9.61, 8.041, 6.348], [0.656, 6.757, 7.11], [4.957, 7.58, 8.22], [11.25, 10.475, 2.399], [8.841, 0.521, 3.422], [7.104, 1.799, 1.161], [0.169, 6.142, 10.072], [6.932, 6.716, 5.885], [4.812, 6.554, 3.798], [9.696, 2.962, 7.424], [7.204, 4.474, 7.944], [2.686, 9.059, 6.787], [0.022, 9.153, 10.966], [0.929, 2.25, 8.841]], "Ta": [[3.628, 5.339, 10.229], [4.644, 3.9, 1.534], [1.902, 0.93, 6.35], [9.58, 11.355, 6.334], [2.561, 11.224, 10.367], [2.392, 1.029, 2.63], [4.406, 8.345, 0.87], [1.02, 5.177, 3.129], [4.338, 2.877, 7.64], [5.598, 10.834, 10.772], [9.323, 3.839, 0.418], [6.895, 6.546, 10.745], [2.334, 8.77, 3.387], [8.665, 9.311, 9.276], [9.528, 3.64, 4.232], [0.996, 3.907, 0.361]]}}, "run_times": ["melt and quench on the learned potential PET-MAD-S 1.6 (with VASP's single points, to correct its pressure), 6 runs (101 to 104 atoms): 6,250 to 10,245 s each on 4 vCPUs (AMD EPYC).", "r²SCAN+rVV10 relaxation in VASP, 6 runs (101 to 104 atoms): 522 to 1,162 s each on 16 vCPUs (AMD EPYC).", "r²SCAN response to a field in VASP, 4 runs (101 to 104 atoms): 2,882 to 4,183 s each on 16 vCPUs (AMD EPYC).", "r²SCAN response to a field in VASP (again, by damped steps, as the Born charges had missed their sum rule), 3 runs (101 to 104 atoms): 2,751 to 4,521 s each on 16 vCPUs (AMD EPYC).", "r²SCAN+rVV10 force constants in VASP, 4 runs (101 to 104 atoms): 542 to 1,145 s each on 16 vCPUs (AMD EPYC, Intel Xeon).", "r²SCAN+rVV10 elastic constants in VASP, 6 runs (101 to 104 atoms): 835 to 1,501 s each on 16 vCPUs (AMD EPYC, Intel Xeon).", "HSE06 levels in VASP, 4 runs (101 to 104 atoms): 215 to 301 s each on 16 vCPUs (AMD EPYC, Intel Xeon).", "r²SCAN optical spectrum in VASP, 4 runs (101 to 104 atoms): 493 to 1,148 s each on 16 vCPUs (AMD EPYC, Intel Xeon)."]}